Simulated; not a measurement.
{"formula": "Li(N2H4)(BH4)", "space_group": "Cc", "property": "spin–orbit splittings at the band edges", "method": {"name": "r²SCAN with spin–orbit coupling", "program": "dft", "known_error": "In our tests on 11 semiconductors with no atom heavier than tellurium, r²SCAN's split-off energies were typically 5% under the measured ones (in Carrier and Wei, arXiv:cond-mat/0403409), while its gaps are usually too narrow, and its spin splittings have had only one test against measurement (Sakano et al., arXiv:1205.3005)."}, "notes": ["The bands, and so the gap, were made self-consistent with spin–orbit coupling, with no atom moved.", "Coordinates of k are in the reciprocal axes of the conventional cell.", "The remaining notes are on the crystal's structure and ground state.", "The gap in r²SCAN+rVV10 is typically 20 to 30% too narrow, by our tests."], "caution": "The crystal's structure or ground state is in some doubt; see the notes after the results.", "structure": {"cell": {"a": 11.78, "b": 6.549, "c": 9.898, "beta": 103.78}, "sites": [["Li", "4a", 0, 0.1143, 0], ["Li", "4a", 0.2526, 0.3429, 0.969], ["B", "4a", 0.0538, 0.3127, 0.8157], ["B", "4a", 0.3084, 0.3093, 0.5237], ["N", "4a", 0.1289, 0.1752, 0.1734], ["N", "4a", 0.2434, 0.176, 0.1436], ["N", "4a", 0.3874, 0.2364, 0.8869], ["N", "4a", 0.5002, 0.3013, 0.9694], ["H", "4a", 0.006, 0.2517, 0.5677], ["H", "4a", -0.0112, 0.164, 0.8014], ["H", "4a", 0.0652, 0.2732, 0.4373], ["H", "4a", 0.0697, 0.3811, 0.9339], ["H", "4a", 0.1134, 0.3209, 0.2005], ["H", "4a", 0.1299, 0.0861, 0.2583], ["H", "4a", 0.1463, 0.2599, 0.7907], ["H", "4a", 0.2587, 0.373, 0.4083], ["H", "4a", 0.2597, 0.0293, 0.1189], ["H", "4a", 0.2371, 0.2524, 0.5861], ["H", "4a", 0.3056, 0.2128, 0.231], ["H", "4a", 0.3763, 0.3039, 0.7919], ["H", "4a", 0.3657, 0.4474, 0.5914], ["H", "4a", 0.374, 0.1706, 0.5101], ["H", "4a", 0.3902, 0.0832, 0.8691], ["H", "4a", 0.5079, 0.0555, 0.2335]], "relaxed_in": "r²SCAN+rVV10", "starting_structure": "a measured one from the Crystallography Open Database"}, "values": {"r²SCAN_gap_without_the_coupling_eV": 6.51, "r²SCAN_gap_with_the_coupling_eV": 6.51, "valence_top_at": "zone-boundary point k = (0.5, 0.5, −0.5)", "conduction_bottom_at": "near k = (0.33, 0, −0.08)", "valence_spin_splitting_meV": 0, "valence_spin_splitting_coefficient_α_eV_Å": "under 0.05", "conduction_spin_splitting_meV": 0}, "ground_state": {"method": "r²SCAN+rVV10", "program": "dft", "energy_above_hull_meV_per_atom": 166, "magnetic_order": "none"}, "notes_on_the_results": {"notes": ["Without the coupling, neither edge is a threefold level that lies clear of the other bands, so no split-off energy is given.", "Spins at the valence edge: the band's two branches lie within 1 meV of each other. Near the zone-boundary point k = (0.5, 0.5, −0.5) they have no splitting that is linear in k, or one with a coefficient under 0.05 eV Å.", "Spins at the conduction edge: the band's two branches lie within 1 meV of each other. The edge lies 0.178 Å⁻¹ from Γ, where time reversal makes them meet, and 9.6 meV lower than the band there. That is more than the splitting, so the edge has been moved by something else, and no linear coefficient describes it.", "The remaining notes are on the crystal's structure and ground state.", "The crystal's relaxation moved far from the starting structure.", "Its volume ends 10% smaller than in the measured structure from which it began. The calculation leaves out thermal and zero-point expansion."]}, "run_times": {"this_property": ["r²SCAN single point, 2 runs (48 atoms): 8 s (30 k-points) and 14 s (120 k-points) on 16 vCPUs (AMD EPYC).", "r²SCAN single point with band energies, 3 runs (48 atoms, 30 k-points): from 12 s (bands at 27 k-points) to 21 s (bands at 68 k-points) on 16 vCPUs (AMD EPYC), summing to 49 s.", "r²SCAN+SOC single point with band energies (48 atoms, 30 k-points, with a search for the band edges over many further k-points): 57 s on 16 vCPUs (AMD EPYC).", "Together these used 34 vCPU-minutes."]}}